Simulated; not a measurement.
{"material": "amorphous In₂O₃", "defect": "Ni in place of In", "method": "These results are calculated by density functional theory, in the hybrid HSE06 unless a key names another functional. The film is modelled by 6 periodic cells, with no surface, which were chosen from 8 for a low energy and a wide gap. First the learned potential PET-MAD-S 1.6 quenched them from the melt at about 60 K/ps, with springs to keep hot anions from pairing. r²SCAN then aged each by keeping whichever of over 100 local disturbances lowered it, and r²SCAN+rVV10 relaxed it to zero stress. Plain r²SCAN then relaxed its atoms once more. Each site is a random In atom of a cell. The film only relaxes about the defect, and isn't melted or annealed with it, so an impurity that was there during growth may be bonded otherwise. Our plane-wave PAW DFT code relaxed each charge at fixed volume and spin, first in r²SCAN (500 eV) from distorted starts and from the neighbouring charges' structures, and then in HSE06 (450 eV) from the best of those, and at some sites also from the bond that two holes make in the cell with nothing added, at the k-point (¼, ¼, ¼), with Γ too for the band edges. Spin–orbit coupling and zero-point motion are left out. Charged cells have Kumagai and Oba's correction, and vertical levels that of Gake et al., both in our own code, with the film's dielectric constants from perturbation theory in r²SCAN, at Γ in one to three of its cells. A carrier that is trapped away from the defect gets a point charge of its own, even in a neutral cell. Where such a neutral has one pair and no spin, the defect's point charge is shifted by the dipole of the ions' moves. With a distant carrier the correction is rough, and can be off by more than the error stated below.", "known_error": "In our tests, mostly on vacancies, H and main-group guests in oxides and nitrides, a site's thermodynamic level in HSE06 moved by 0.05 eV in VASP at the same structures (root mean square), by 0.2 in a cell four times as large, and by 0.2 with 60% more starts, which moved a mean of six sites by 0.1. Most hardly moved, and a few by 1 eV or more. Those starts moved HSE06's vertical levels by 0.4 eV, and formation energies in both HSE06 and r²SCAN by 0.2, apart from two sites in Si₃N₄. Where we compared them, HSE06's gaps of such cells lay from about 1.5 eV under measured ones (SiO₂ and AlN) to about 1 over (Nb₂O₅), so whether a level near an edge is in a real film's gap isn't settled.", "check_against_measurements": "In HSE06, eleven vertical levels in amorphous oxides were 0.9 eV from measured absorption, photoemission and detrapping energies (root mean square), which misses our bar of 0.6, though an absorption also has the attraction that these leave out. The error in a change was 1.2 eV, against 2.1 for predicting none. HSE06's thermodynamic levels in two silicate glasses failed against redox potentials in melts: under 80% of pairs were in order, and changes were worse than predicting none. A melt compensates each charge and these cells don't, and the errors follow the defect's charge, by about 1 eV for each unit.", "definitions": "A level is the Fermi level at which two relaxed charges are equal in energy, whatever barrier lies between them. A vertical level keeps the atoms of its first charge, and has no attraction between electron and hole. Each method's edges are its own highest filled and lowest empty levels of the same cell with nothing added. They can be tail states, and they and the film's own traps can lie on the miscoordinated atoms that a fast quench leaves. U is the level at which a charge gains an electron less that at which it loses one. It is given only at sites where every carrier is on or beside the defect, and the spin on the Ni changes in both steps with no bond between anions made or broken, so its mean needn't be the difference of the mean levels. A carrier counts as spread if under about half of it lies in a sphere of 15 atoms' volume. So small a cell can't hold a shallow, hydrogen-like state. A state with no unpaired electron is spin-restricted. Some vertical levels' final states were also tried with two unpaired electrons, of parallel or opposed spins, and the lowest that is on or beside the defect counts. Each method has its own state of each charge, which is the lowest that it found before any correction, except that one with a spread carrier has to be 0.7 eV lower to count, and one with a carrier trapped elsewhere 0.5 eV. Charges that weren't tried can be lower, as the film itself can trap further carriers. A bond is any contact within 0.45 Å of the covalent radii's sum that no third atom bridges at over 80°. But two cations, or two anions, that have two N or O neighbours in common count as bonded only if they share a filled orbital near the gap. Formation energies have the Fermi level at the method's own valence edge, and exchange atoms with fcc Ni and tetragonal In. They leave out what the glass itself gained, where undoing the defect shows a gain. If the Ni held all the change, its formal valence would be the charge plus 3.", "charges_tried": ["+1", "0", "−1", "−2"], "sites": 6, "levels": [{"charges": "+1/0", "above_valence_edge_in_hse06_ev": null, "below_conduction_edge_in_hse06_ev": null, "above_valence_edge_by_site_in_hse06_ev": [null, 0.94, 1.51, 2.28, null, null], "above_valence_edge_where_all_carriers_are_on_or_beside_the_defect_in_hse06_ev": null, "above_valence_edge_in_r2scan_ev": null, "notes_on_hse06": ["At 3 of the 6 sites there is no value, as at charge +1 two holes may do better in the bond that they make in the cell with nothing added, which the search didn't settle.", "At 1 of the 6 sites it lies above the conduction edge, so charge 0 is at best metastable.", "At 1 of the 6 sites a carrier lies mainly on the film's atoms beyond the defect's first neighbours at charge +1, in a trap that the film has anyway or that the defect made."]}, {"charges": "0/−1", "above_valence_edge_in_hse06_ev": {"mean": 1.44, "standard_deviation": 0.27, "sites": 6}, "below_conduction_edge_in_hse06_ev": {"mean": 0.68, "standard_deviation": 0.3, "sites": 6}, "above_valence_edge_by_site_in_hse06_ev": [1.22, 1.46, 1.93, 1.28, 1.22, 1.53], "above_valence_edge_in_r2scan_ev": {"mean": 1.19, "standard_deviation": 0.29, "sites": 6}}, {"charges": "−1/−2", "above_valence_edge_in_hse06_ev": null, "below_conduction_edge_in_hse06_ev": null, "above_valence_edge_by_site_in_hse06_ev": [null, null, null, null, null, null], "notes_on_hse06": ["At all 6 sites there is no value, as a carrier is spread over the cell at charge −2."]}, {"charges": "+1/−1", "above_valence_edge_in_hse06_ev": null, "below_conduction_edge_in_hse06_ev": null, "above_valence_edge_by_site_in_hse06_ev": [null, 1.2, 1.72, 1.78, null, null], "above_valence_edge_where_all_carriers_are_on_or_beside_the_defect_in_hse06_ev": null, "above_valence_edge_in_r2scan_ev": null, "notes_on_hse06": ["At 3 of the 6 sites there is no value, as at charge +1 two holes may do better in the bond that they make in the cell with nothing added, which the search didn't settle.", "At 1 of the 6 sites a carrier lies mainly on the film's atoms beyond the defect's first neighbours at charge +1, in a trap that the film has anyway or that the defect made."]}], "vertical_levels": [{"from_charge": "+1", "to_charge": "0", "above_valence_edge_in_hse06_ev": null, "below_conduction_edge_in_hse06_ev": null, "above_valence_edge_by_site_in_hse06_ev": [null, 2.3, null, null, null, null], "notes_on_hse06": ["At 5 of the 6 sites there is no value, as a carrier lay away from the defect, the orbital nearest the gap wasn't the defect's, the changed state wasn't found on it, a calculation failed, or a relaxed state is in doubt. Any mean leaves such sites out.", "At 1 of the 6 sites it lies within the conduction band."]}, {"from_charge": "0", "to_charge": "+1", "above_valence_edge_in_hse06_ev": {"mean": -0.05, "standard_deviation": 0.14, "sites": 2}, "below_conduction_edge_in_hse06_ev": {"mean": 2.21, "standard_deviation": 0.08, "sites": 2}, "above_valence_edge_by_site_in_hse06_ev": [null, null, 0.05, -0.15, null, null], "notes_on_hse06": ["At 4 of the 6 sites there is no value, as a carrier lay away from the defect, the orbital nearest the gap wasn't the defect's, the changed state wasn't found on it, a calculation failed, or a relaxed state is in doubt. Any mean leaves such sites out.", "At 1 of the 6 sites it lies within the valence band."]}, {"from_charge": "0", "to_charge": "−1", "above_valence_edge_in_hse06_ev": {"mean": 2.53, "standard_deviation": 0.36, "sites": 4}, "below_conduction_edge_in_hse06_ev": {"mean": -0.38, "standard_deviation": 0.42, "sites": 4}, "above_valence_edge_by_site_in_hse06_ev": [2.24, 2.83, null, 2.85, 2.2, null], "notes_on_hse06": ["At 3 of the 6 sites it lies within the conduction band.", "At 2 of the 6 sites there is no value, as a carrier lay away from the defect, the orbital nearest the gap wasn't the defect's, the changed state wasn't found on it, or a calculation failed. Any mean leaves such sites out."]}, {"from_charge": "−1", "to_charge": "0", "above_valence_edge_in_hse06_ev": {"mean": 0.31, "standard_deviation": 0.19, "sites": 6}, "below_conduction_edge_in_hse06_ev": {"mean": 1.81, "standard_deviation": 0.2, "sites": 6}, "above_valence_edge_by_site_in_hse06_ev": [0.23, 0.18, 0.69, 0.24, 0.21, 0.3]}], "u_by_charge_in_hse06_ev": {"0": null}, "states_in_hse06": [{"charge": "+1", "sites_by_where_its_carriers_lie": null, "sites_where_it_is_the_lowest_of_the_charges_tried_somewhere_in_the_gap": 3, "sites_where_the_lowest_charge_is_unknown_as_one_has_no_energy": 3, "sites_by_unpaired_electrons": null, "sites_by_element_with_most_spin": null, "sites_with_a_new_bond_between_anions": null, "bonds_of_the_added_Ni": null, "formation_energy_in_r2scan_ev": null}, {"charge": "0", "sites_by_where_its_carriers_lie": {"on or beside the defect": 6}, "sites_where_it_is_the_lowest_of_the_charges_tried_somewhere_in_the_gap": 2, "sites_where_the_lowest_charge_is_unknown_as_one_has_no_energy": 3, "sites_by_unpaired_electrons": {"3": 3, "1": 3}, "sites_by_element_with_most_spin": {"Ni": 6}, "spin_on_the_added_Ni_where_the_state_has_unpaired_electrons": {"mean": 1.53, "standard_deviation": 0.63, "sites": 6}, "bonds_of_the_added_Ni": {"O": {"mean_number": 4.8, "mean_length_angstrom": 1.95}}, "formation_energy_in_r2scan_ev": {"mean": 2.48, "standard_deviation": 0.33, "sites": 6}}, {"charge": "−1", "sites_by_where_its_carriers_lie": {"on or beside the defect": 6}, "sites_where_it_is_the_lowest_of_the_charges_tried_somewhere_in_the_gap": 3, "sites_where_the_lowest_charge_is_unknown_as_one_has_no_energy": 3, "sites_by_unpaired_electrons": {"2": 6}, "sites_by_element_with_most_spin": {"Ni": 6}, "spin_on_the_added_Ni_where_the_state_has_unpaired_electrons": {"mean": 1.75, "standard_deviation": 0.02, "sites": 6}, "bonds_of_the_added_Ni": {"O": {"mean_number": 4.8, "mean_length_angstrom": 2.08}}, "formation_energy_in_r2scan_ev": {"mean": 3.67, "standard_deviation": 0.24, "sites": 6}}, {"charge": "−2", "sites_by_where_its_carriers_lie": {"some spread over the cell": 6}, "sites_where_it_is_the_lowest_of_the_charges_tried_somewhere_in_the_gap": 0, "sites_where_the_lowest_charge_is_unknown_as_one_has_no_energy": 3}], "film": {"cells": 6, "atoms_in_a_cell": {"In": 42, "O": 63}, "atoms_of_all_its_cells_by_number_of_bonds_in_r2scan": {"In": {"4": 3, "5": 90, "6": 153, "7": 6}, "O": {"3": 90, "4": 288}}, "density_in_r2scan_rvv10_g_per_cm3": 7.04, "static_dielectric_constant_in_r2scan": 15.31, "electronic_dielectric_constant_in_r2scan": 4.63, "gap_in_hse06_ev": 2.12, "gap_in_r2scan_ev": 1.12, "cells_found_to_trap_one_hole_stably_with_nothing_added_in_hse06": "6 of 6", "level_of_that_hole_above_valence_edge_in_hse06_ev": {"mean": 0.68, "standard_deviation": 0.09, "sites": 6}, "cells_found_to_trap_one_electron_stably_with_nothing_added_in_hse06": "0 of 6"}, "run_times": ["a batch of r²SCAN relaxations in our DFT code, 100 runs (105 atoms): 16 to 932 s each on 16 vCPUs (AMD EPYC, Intel Xeon).", "a batch of r²SCAN single points in our DFT code, 6 runs (105 atoms): 11 to 14 s each on 16 vCPUs (AMD EPYC).", "a batch of HSE06 relaxations in our DFT code, 40 runs (105 atoms): 75 to 1,923 s each on 16 vCPUs (AMD EPYC).", "a batch of HSE06 single points in our DFT code, 12 runs (105 atoms): 35 to 1,176 s each on 16 vCPUs (AMD EPYC).", "a further HSE06 single point in our DFT code, 4 runs (105 atoms): 527 to 1,232 s each on 8 vCPUs (Intel Xeon).", "a further HSE06 relaxation in our DFT code (105 atoms): 728 s on 16 vCPUs (Intel Xeon).", "a further HSE06 relaxation in our DFT code, 2 runs (105 atoms): 954 to 1,049 s each on 8 vCPUs (Intel Xeon).", "a further r²SCAN relaxation in our DFT code (105 atoms): 51 s on 16 vCPUs (Intel Xeon)."]}